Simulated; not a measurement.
{"formula": "KCr2O4", "space_group": "P2/m", "property": "optical response and colour of a metal", "method": {"name": "r²SCAN+U (U = 1 eV on Cr)", "program": "dft", "known_error": "In our tests on 21 metals, its reflectance near 633 nm missed the measured one by 4 percentage points in the median, but by 19 to 28 in copper, TiN and AuAl₂, and in an earlier test by 38 in VN."}, "notes": ["The spectrum is that of independent particles, without local fields or spin–orbit coupling. The free electrons' damping isn't calculated, but taken as 0.1 eV. The transitions between bands are smeared by 0.1 eV, and their lifetimes, which would smooth peaks and dips, are left out.", "A reflectance is a flat surface's at normal incidence, and the colour is that of its mirror reflection in daylight. They and ε are means over polarisations. The film is free-standing and has that mean ε, and the sunlight is AM1.5G. The sphere is far smaller than the wavelength, and a value for a range is a mean over photon energy. The dip is the lowest clear local minimum from 390 to 750 nm, and its place is only rough.", "These are the figures of the magnetic order that is given, and can change much with that order. The plasma energy and colour can be far off if the moments are false.", "The lowest plasmon is taken as the first energy at which ε₁ rises through zero with an ε₂ under 2, or under 5 if that zero is sharp. The strongest peak of energy loss can lie far higher.", "The remaining notes are on the crystal's structure and ground state.", "r²SCAN+U can choose the wrong magnetic order, or give one to a crystal that really has none."], "caution": "The crystal's structure or ground state is in some doubt; see the notes after the results.", "values": {"unscreened_plasma_energy_of_free_electrons_eV": 1.38, "least_unscreened_plasma_energy_over_polarisations_eV": 0.21, "polarisation_of_plasmon_and_onset": "in the direction in which the crystal conducts best", "lowest_plasmon_eV": 1.07, "interband_onset_eV": null, "width_of_clear_window_above_plasmon_eV": 0.0, "reflectance_percent": {"450 nm": 12, "550 nm": 9, "633 nm": 7, "650 nm": 8}, "permittivity_at_633_nm": {"ε1": 2.8, "ε2": 0.75}, "dip_in_reflectance": {"wavelength_nm": 630, "reflectance_percent": 7}, "interband_ε2": {"0.5 eV": 5.7, "0.75 eV": 2.0, "1 eV": 1.4, "1.25 eV": 1.0, "1.5 eV": 0.83, "2 eV": 0.6, "3 eV": 0.03, "5 eV": 4.6}, "colour_CIELAB": {"L*": 35, "a*": 0, "b*": -9, "C*": 9}, "sunlight_absorbed_by_an_opaque_piece_percent": 85, "daylight_through_a_10_nm_film_percent": 95, "width_of_hyperbolic_range_eV": 0.56, "absorption_of_a_small_sphere_in_water_um2_per_um3": {"400 to 700 nm": 1.4, "700 to 1350 nm": 6.9}, "mean_interband_ε2_from_800_to_2500_nm": 1.8}, "structure": {"cell": {"a": 5.015, "b": 2.965, "c": 6.444, "beta": 105.6}, "sites": [["K", "1a", 0, 0, 0], ["Cr", "1f", 0, 0.5, 0.5], ["Cr", "1g", 0.5, 0, 0.5], ["O", "2m", 0.2191, 0, 0.6562], ["O", "2n", 0.2785, 0.5, 0.3395]], "relaxed_in": "r²SCAN+U (U = 1 eV on Cr)", "starting_structure": "a guess, made by putting other elements into another crystal's structure, and relaxing or resizing it with learned potentials"}, "ground_state": {"method": "r²SCAN+U", "program": "dft", "energy_above_hull_meV_per_atom": 77, "magnetic_order": "ferromagnetic", "kind_of_order_is_decided_in_this_method": false}, "notes_on_the_results": {"notes": ["The free electrons' plasma energy is 1.38 eV (1.8 along b, 1.6 along a and 0.2 perpendicular to the ab plane). The plasmon is given for light polarised in the direction in which the crystal conducts best. With the transitions between bands, the lowest plasmon lies at 1.07 eV, where that polarisation's ε₁ rises through zero and ε₂, with the free electrons' part, is 1.7.", "Up to 8 eV, the mean ε₂ of the transitions between bands has local peaks of 5.0 at 5.0 eV, 6.0 at 6.4 eV and 6.3 at 7.1 eV. For light polarised in the direction in which the crystal conducts best, the ε₂ of the transitions between bands is already over 1 at 0.3 eV, the lowest energy that is looked at, so no onset is given. But it falls under 1 higher up. Counting only energies below 5 eV, it stays there longest from 1.80 eV, and that stretch ends at 3.54 eV. It is over 1 at the plasmon, so no clear window, in which it would stay under 1, opens there.", "At 633 nm, depending on the polarisation, the reflectance runs from 4 to 12%, a contrast of 7 points by the unrounded values.", "Between 0.5 and 5 eV, a small sphere of it in water absorbs with its most prominent peak at 0.83 eV, where its cross-section for each volume is 19 μm² per μm³ and ε is −3.0 + 2.6i for the polarisation that absorbs most. By 5 eV that cross-section has risen further, to 26. The sphere's plasmon needs ε₁ near −3.5 and a small ε₂.", "From 0.3 eV, the lowest energy that is looked at, to 0.86 eV the crystal is hyperbolic: ε₁ is negative for one polarisation and positive for another, and in both larger in size than ε₂. The loss matters least at 0.68 eV, where ε is −7.0 + 4.3i along b and 3.8 + 0.25i perpendicular to the ab plane. Its upper end is set by the negative ε₁, and just beyond it ε is −2.3 + 2.4i along b.", "The remaining notes are on the crystal's structure and ground state.", "The crystal's relaxation began in space group P-1 with 7 atoms in the primitive cell, and ended within 0.03 Å of the higher symmetry of space group P2/m.", "Learned potentials relaxed some other structures of this formula and put them higher, and DFT didn't calculate them, so one may still be lower.", "The magnetic order is undecided, since the lowest states are too close to rank with confidence.", "The crystal comes out as a metal with its U, which suits insulators: a U favours moments, and an order of charges or orbitals that would open a gap can be missed."]}, "run_times": {"this_property": ["r²SCAN+U single point with independent-particle optics (7 atoms, 960 k-points, 74 bands, k·p interpolation between the k-points, spin-polarised): 90 s on 16 vCPUs (Intel Xeon)."]}}